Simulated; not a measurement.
{"formula": "BaCu2GeSeS3", "space_group": "P1", "property": "band gap", "method": {"name": "HSE06, without phonons or spin–orbit coupling, but for the values that name the coupling", "program": "dft", "known_error": "In our tests on 80 compounds of Cu or Ag, HSE06 missed the measured gap by 0.35 eV on average, and was usually too narrow."}, "notes": ["Coordinates of k are in the reciprocal axes of the conventional cell."], "structure": {"cell": {"a": 6.283, "b": 6.287, "c": 6.332, "alpha": 60.86, "beta": 80.69, "gamma": 61.14}, "sites": [["Ba", "1a", 0, 0, 0], ["Cu", "1a", 0.3333, 0.4901, 0.6599], ["Cu", "1a", 0.6691, 0.4962, 0.3522], ["Ge", "1a", 0.5043, 0.9819, 0.513], ["Se", "1a", 0.4884, 0.3818, 0.1643], ["S", "1a", 0.1747, 0.9377, 0.5024], ["S", "1a", 0.5076, 0.0394, 0.8345], ["S", "1a", 0.8398, 0.6135, 0.5195]], "relaxed_in": "r²SCAN", "starting_structure": "a calculated one from the Open Quantum Materials Database"}, "values": {"band_gap_eV": 1.6, "gap_type": "direct", "valence_top_at": "zone-boundary point k = (0.5, 0, −0.5)", "conduction_bottom_at": "zone-boundary point k = (0.5, 0, −0.5)", "least_direct_gap_eV": 1.6, "band_gap_with_spin_orbit_eV": 1.6}, "ground_state": {"method": "r²SCAN", "program": "dft", "energy_above_hull_meV_per_atom": 49, "band_gap_eV": 0.8, "magnetic_order": "none"}, "notes_on_the_results": {"notes": ["Spin–orbit coupling doesn't change the gap in r²SCAN on this structure, and so is taken not to change HSE06's."]}, "run_times": {"this_property": ["HSE06 single point with band energies (8 atoms, 5×5×5 k-mesh, bands at 1 k-point): 60 s on 16 vCPUs (AMD EPYC).", "r²SCAN+SOC single point with band energies (8 atoms, 120 k-points, with a search for the band edges over many further k-points): 51 s on 16 vCPUs (AMD EPYC).", "Together these used 30 vCPU-minutes.", "Of these, the runs added for a study of the band edges with spin–orbit coupling (methods run: r²SCAN+SOC) used 14 vCPU-minutes.", "A calculation may also rest on runs that weren't added for it."]}}